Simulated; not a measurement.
{"formula": "SrO2", "space_group": "C2/c", "property": "point defect", "of": {"defect": "N on O's site"}, "method": {"name": "r²SCAN supercell at one k-point, searched from several starting structures in PBEsol, corrected for its size, and set against HSE06's band edges", "program": "VASP 6.6.1, with our DFT code for the band edges and the permittivity, and pydefect 0.10.1 for the correction", "known_error": "Twenty-four acceptors' levels were 0.26 eV from measured ones on average, and mostly too deep; formation energies were 0.5 eV off for Schottky and Frenkel pairs, nearly all in halides, and a like calculation of neutral oxygen vacancies was 0.8 eV off."}, "notes": ["Charges from +1 to −1 were calculated, in a supercell of 54 atoms whose images lie 9.8 Å apart. There, at one mean-value k-point, away from Γ, VASP relaxed twelve defect structures with PBEsol, and then, with r²SCAN, the best at each charge that the defect held. A relaxation stops, often at its first step in the second functional, once it is predicted to gain under 4 meV more in the first or 8 meV in the second, and that gain is counted. One that runs out of steps may have up to 50 meV left. The size correction (after Kumagai and Oba) uses a static permittivity of 8.0 to 10.1 by axis.", "The remaining notes are on the crystal's structure and ground state.", "The gap in r²SCAN is typically 20 to 30% too narrow, by our tests."], "caution": "Some of these results are doubtful; see the notes after them.", "values": {"host_band_gap_eV": 5.18, "stable_charges": [1, 0, -1], "transition_levels": [{"charges": "+1/0", "above_valence_band_eV": 1.4, "below_conduction_band_eV": 3.78}, {"charges": "0/-1", "above_valence_band_eV": 3.11, "below_conduction_band_eV": 2.07}], "formation_energy_with_fermi_level_at_valence_band_top_eV": {"+1": 1.28, "0": 2.67, "-1": 5.78}, "formation_energy_with_fermi_level_in_mid_gap_eV": 2.67, "growth_for_these_energies": {"chemical_potentials_from_elements_at_0_K_eV": {"N": -1.44, "O": -0.34}, "in_equilibrium_with": ["solid SrO from the Materials Project", "solid Sr(NO₃)₂ from the Materials Project"]}, "unpaired_electrons": {"+1": 0, "0": 1, "-1": 0}, "capture_of_a_carrier": {"charge_before": -1, "captures": "hole", "zero_phonon_line_eV": 3.11, "relaxation_energy_eV": 1.41, "mean_phonon_energy_meV": 73, "huang_rhys_factor": 19.3, "classical_barrier_to_nonradiative_capture_eV": 0.51, "emission_peak_if_radiative_eV": 1.7, "emission_width_at_300_K_eV": 0.8}}, "structure": {"cell": {"a": 7.45, "b": 3.738, "c": 7.242, "beta": 119.56}, "sites": [["Sr", "4e", 0, 0.1773, 0.25], ["O", "8f", 0.171, 0.3242, 0.0245]], "relaxed_in": "r²SCAN", "starting_structure": "a calculated one from the Open Quantum Materials Database"}, "ground_state": {"method": "r²SCAN", "program": "our DFT code", "energy_above_hull_meV_per_atom": 0, "magnetic_order": "none"}, "notes_on_the_results": {"notes": ["Aligned by the mean electrostatic potential, HSE06's valence-band top lies 0.87 eV below r²SCAN's, and its conduction-band bottom 0.72 eV above r²SCAN's, whose gap is 3.59 eV with the supercell's settings. Unless it is said below, a deep level stays put while those edges move, so its depth changes by that edge's shift.", "At a charge of −1, it has 2 O at 1.45 to 1.52 Å, where O had 1 O at 1.49 Å, and lies 0.4 Å off the site, and one O atom has moved 1.7 Å towards the defect's site. At a charge of 0, with one unpaired electron and 56% of the atoms' spin on one N, it has 2 O at 1.37 Å, where O had 1 O at 1.49 Å, and lies 0.4 Å off the site, and one O atom has moved 1.9 Å towards the defect's site. At a charge of +1, it has 2 O at 1.27 Å, where O had 1 O at 1.49 Å, and lies 0.6 Å off the site, and one O atom has moved 2.1 Å towards the defect's site.", "By these energies the crystal can't form from O₂ at 1000 K and 1 bar (−1.10 eV for O), so the growth that needs the least of that gas is taken, whether or not it is the best.", "At a charge of −1 the defect can capture a hole from the valence-band top, which frees 3.11 eV. The atoms then move, by 3.3 amu^½ Å in mass-weighted distance, and give 1.41 eV to phonons, so the emission peaks at 1.70 eV. Of that relaxation, 0.46 eV is the correction for the cell's size, mostly for the ions' polarisation beyond it. The motion and its forces are only those within the cell. By the forces that set off that motion, the phonons' mean energy is 73 meV, and so the Huang–Rhys factor is 19. That makes the band 0.76 eV wide at half its height in the cold, and 0.80 eV at 300 K. The two states' parabolas cross 0.51 eV up, which is the classical barrier to capture without light. Any error in HSE06's gap passes into these energies. Stiff modes rule the phonons' mean energy, so the Huang–Rhys factor is a lower bound. The hole is taken from its band's edge, though by this method it first traps itself in this crystal, by 1.18 eV, which would lower the zero-phonon line by as much. In our tests in GaN, this method's emission peaks were 0.15 to 0.9 eV too low.", "By this method, the last electron at a charge of −1 is bound hardly more deeply, if at all, than one that traps itself in the perfect crystal, which gains 2.27 eV with its self-interaction avoided. So it may belong or pass to the host, and that charge may not be stable. Only the nearest neighbours are listed, so longer bonds may be left out. HSE06 often makes so wide a gap too narrow, by a few tenths of an eV or, in the widest, by over 2 eV, so levels may lie further from one edge or both than is given, and one just inside the true gap may be missed. The edges' error also passes into the formation energies of charged states, and of those with a shallow or localised carrier."]}, "run_times": {"this_property": ["Our DFT code, r²SCAN single point (6 atoms, 108 k-points): 5 s on 4 vCPUs (AMD EPYC).", "Our DFT code, HSE06 single point with band energies (6 atoms, 60 k-points, bands at 3 k-points): 16 s on 16 vCPUs (AMD EPYC).", "Our DFT code, r²SCAN single point with band energies (6 atoms, 240 k-points, bands at 4 k-points): 7 s on 4 vCPUs (AMD EPYC).", "Our DFT code, r²SCAN DFPT Γ-point phonons, permittivity and Born charges with their ground state (6 atoms, 108 k-points, further k-points of its own for the field's response): 12 s on 16 vCPUs (AMD EPYC).", "pydefect, finite-size charge corrections, 12 runs: 2 to 3 s each on 4 vCPUs (AMD EPYC), summing to 26 s.", "Its runs, timed or not, include those on the perfect crystal, and any on an element, but not those behind its hull of competing phases."]}}